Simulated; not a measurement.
{"formula": "CaAuScS3", "space_group": "Cmcm", "property": "effective masses", "method": {"name": "r²SCAN without spin–orbit coupling or phonons, as the bare bands' conductivity masses, averaged over each edge's carriers at 300 K", "program": "The DFT code and BoltzTraP2 26.3.1", "known_error": "In our tests against HSE06 with spin–orbit coupling, r²SCAN's mean masses were 8% off for the electrons of 12 semiconductors and 13% off for the holes of nine, which were mostly too light."}, "notes": ["A carrier's mass is the harmonic mean over directions.", "The distance to the next band is the least at one k-point, among the states within 0.1 eV of the edge.", "Spin–orbit coupling on its heavy atoms can change the masses markedly.", "Coordinates of k are in the reciprocal axes of the conventional cell.", "The remaining notes are on the crystal's structure and ground state.", "The gap in r²SCAN is typically 20 to 30% too narrow, by our tests."], "caution": "The crystal's structure or ground state is in some doubt; see the notes after the results.", "values": {"electron_mass_mₑ": 0.72, "electron_masses_by_direction_mₑ": {"along a": 0.7, "along b": 0.71, "along c": 0.76}, "electron_density_of_states_mass_mₑ": 0.68, "effective_density_of_conduction_states_at_300_K_per_cm3": 1.4e+19, "conduction_bottom_at": "zone-boundary point k = (0, 1, 0)", "distance_to_the_next_conduction_band_eV": 0.29, "hole_mass_mₑ": 0.65, "hole_masses_by_direction_mₑ": {"along b": 0.39, "along c": 0.76, "along a": 1.4}, "hole_density_of_states_mass_mₑ": 0.72, "effective_density_of_valence_states_at_300_K_per_cm3": 1.5e+19, "valence_top_at": "Γ", "distance_to_the_next_valence_band_eV": 0.45}, "structure": {"cell": {"a": 3.91, "b": 13.639, "c": 10.021}, "sites": [["Ca", "4c", 0, 0.3088, 0.25], ["Au", "4c", 0, 0.6364, 0.25], ["Sc", "4a", 0, 0, 0], ["S", "4c", 0, 0.9511, 0.25], ["S", "8f", 0, 0.3709, 0.521]], "relaxed_in": "r²SCAN", "starting_structure": "a calculated one from the Open Quantum Materials Database"}, "ground_state": {"method": "r²SCAN", "program": "dft", "energy_above_hull_meV_per_atom": 127, "magnetic_order": "none"}, "notes_on_the_results": {"notes": ["The remaining notes are on the crystal's structure and ground state.", "The crystal's relaxation moved far from the starting structure."]}, "run_times": {"this_property": ["r²SCAN single point with band energies (12 atoms, 48 k-points, bands at 48 k-points): 15 s on 4 vCPUs (Intel Xeon).", "r²SCAN single point with band energies, 5 runs (12 atoms, 48 k-points): from 10 s (bands at 125 k-points) to 18 s (bands at 320 k-points) on 16 vCPUs (Intel Xeon), summing to 72 s.", "BoltzTraP2, band interpolation and Boltzmann transport (12 atoms, 8 bands, 629 irreducible k-points): 15 s on 4 vCPUs (Intel Xeon).", "Together these used 21 vCPU-minutes."]}}